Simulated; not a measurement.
{"formula": "La2MgAu4Ga3", "space_group": "P-4m2", "property": "orbital make-up of the electronic states", "method": {"name": "r²SCAN, with Löwdin's projections of the states", "program": "our DFT code", "known_error": "In our tests on 61 crystals, our DFT code and VASP agreed within 0.05 eV on a centre and 1 point on a share nine times in ten, but another choice of orbitals often changes a share by 10 to 60% of itself, and typically moves a centre by 0.1 eV, or by 0.3 for an early metal's d and 0.7 for a metal's p."}, "notes": ["Our DFT code projects the states on free atoms' orbitals, made orthogonal by Löwdin's method, and our own script averages over energy, so counts and shares are approximate.", "A shell's centre is the mean energy of the middle 80% of its filled states, over all its element's atoms, and its marks are the means around their 10% and 90% points. Its count includes its share of the bonds, so a formally empty shell has one too.", "Energies are from the Fermi level, and states are counted down to −12 eV, or −17 for La 5d, Ga 4s and Ga 4p. A shell may have gaps between its marks, so its centre is a mean and needn't be a level. Weight in a distant band can pull a mark far out, and the centre too.", "Densities of states are of both spins, and are converged to about 5%, except beside narrow peaks and in dips. Those at the Fermi level are averaged over about 0.1 eV, so beside a steep edge they take in its tail.", "The rest of the states lies in shells that aren't named, such as most elements' outer s, or in no orbital, as between the atoms. Most metals' empty p shells aren't projected on, so their neighbours' counts and shares take in part of that weight.", "The d shell of La is wide enough to take in part of the neighbours' states, so its weight in the filled states and at the Fermi level can be too high.", "The f shell of La is empty in the free atom, so its count is mixed in from other states, and its weight in the filled states and at the Fermi level depends much on the projection.", "These states are calculated without spin–orbit coupling, which would split Au 5d."], "structure": {"cell": {"a": 4.474, "c": 10.645}, "sites": [["La", "2g", 0, 0.5, 0.2593], ["Mg", "1a", 0, 0, 0], ["Au", "1c", 0.5, 0.5, 0.5], ["Au", "1d", 0, 0, 0.5], ["Au", "2g", 0, 0.5, 0.8653], ["Ga", "1b", 0.5, 0.5, 0], ["Ga", "2g", 0, 0.5, 0.6289]], "relaxed_in": "r²SCAN", "starting_structure": "a calculated one from the Alexandria database"}, "values": {"filled_shells": {"La 5d": {"electrons_per_atom": 2.1, "centre_eV": -2.31, "lower_mark_eV": -6.7, "upper_mark_eV": -0.2}, "La 4f": {"electrons_per_atom": 0.2, "centre_eV": -1.86, "lower_mark_eV": -5.4, "upper_mark_eV": -0.2}, "Au 5d": {"electrons_per_atom": 9.6, "centre_eV": -5.07, "lower_mark_eV": -6.0, "upper_mark_eV": -3.9}, "Ga 4s": {"electrons_per_atom": 1.3, "centre_eV": -6.52, "lower_mark_eV": -8.7, "upper_mark_eV": -1.8}, "Ga 4p": {"electrons_per_atom": 2.5, "centre_eV": -2.8, "lower_mark_eV": -6.1, "upper_mark_eV": -0.3}}, "states_at_the_fermi_level_per_eV_per_atom": 0.57, "mean_states_per_eV_per_atom_in_ranges_from_the_fermi_level": {"−1.5 to 0 eV": 0.52, "−0.3 to 0 eV": 0.61, "0 to 0.3 eV": 0.59, "0 to 1.5 eV": 0.41}, "shares_at_the_fermi_level_percent": {"La 5d": 39, "Ga 4p": 31, "Au 5d": 8, "La 4f": 4, "Ga 4s": 2, "the rest": 16}, "states_at_the_fermi_level_per_eV_per_atom_of_its_element": {"La 5d": 1.09, "La 4f": 0.11, "Au 5d": 0.11, "Ga 4s": 0.044, "Ga 4p": 0.59}}, "ground_state": {"method": "r²SCAN", "program": "our DFT code", "energy_above_hull_meV_per_atom": 35, "magnetic_order": "none"}, "notes_on_the_results": {"notes": ["Within 1.5 eV of the Fermi level the density of states, per eV and atom and averaged over about 0.1 eV, is highest (0.71) at −0.25 eV. It stays above half of that from −1.48 to +1.03 eV. Within 1.5 eV of the Fermi level it is lowest (0.34) at +1.15 eV."]}, "run_times": {"this_property": ["Our DFT code, r²SCAN single point with density of states (10 atoms, 256 k-points, 1,575-point k-mesh for the density of states): 50 s on 16 vCPUs (AMD EPYC)."]}}